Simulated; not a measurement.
{"formula": "AgAu6Sn", "space_group": "P-6m2", "property": "plasma frequency and Fermi velocity", "method": {"name": "r²SCAN", "program": "The DFT code and BoltzTraP2 26.3.1", "known_error": "In our tests on 28 metals, its plasma frequencies missed the measured ones by 13% in the median and were mostly too high, most of all in the magnets Fe and FeSn, at 1.7 and 2.6 times the measured."}, "notes": ["BoltzTraP2 interpolated the bands from 728 irreducible k-points. The sums over the Fermi surface are at 300 K, without spin–orbit coupling. The plasma frequency is Drude's, unscreened. All electrons are taken to have one mean free path λ, which isn't calculated. Correlations that make electrons heavier are left out."], "structure": {"cell": {"a": 5.838, "c": 4.916}, "sites": [["Ag", "1a", 0, 0, 0], ["Au", "3j", 0.5015, 0.4985, 0], ["Au", "3k", 0.8342, 0.1658, 0.5], ["Sn", "1d", "1/3", "2/3", 0.5]], "relaxed_in": "r²SCAN", "starting_structure": "a calculated one from the Alexandria database"}, "values": {"plasma_frequency_eV": 6.24, "rms_fermi_velocity_1e5_m_per_s": 10.3, "resistivity_times_mean_free_path_1e-16_ohm_m2": 14.0, "lowest_plasma_frequency_eV": 5.88, "highest_plasma_frequency_eV": 6.92, "resistivity_times_mean_free_path_along_best_axis_1e-16_ohm_m2": 11.2, "resistivity_times_mean_free_path_along_worst_axis_1e-16_ohm_m2": 15.9}, "ground_state": {"method": "r²SCAN", "program": "dft", "energy_above_hull_meV_per_atom": 31, "magnetic_order": "none"}, "notes_on_the_results": {"notes": ["The plasma frequency is 5.88 eV in the ab plane and 6.92 along c, with a root mean square of 6.24. On their own k-mesh, these sums have 0.25 states per eV and atom at the Fermi level.", "The resistivity times λ is 15.9 × 10⁻¹⁶ Ω m² in the ab plane and 11.2 along c, with a harmonic mean of 14.0."]}, "run_times": {"this_property": ["r²SCAN single point with band energies, 2 runs (8 atoms, 392 k-points): 23 s (bands at 60 k-points) and 34 s (bands at 128 k-points) on 4 vCPUs (AMD EPYC).", "r²SCAN single point with band energies, 5 runs (8 atoms, 392 k-points): from 18 s (bands at 320 k-points) to 27 s (bands at 728 k-points) on 16 vCPUs (AMD EPYC), summing to 1.8 min.", "BoltzTraP2, band interpolation and Boltzmann transport, 4 runs (8 atoms, 5 bands): from 12 s (300 irreducible k-points) to 19 s (728 irreducible k-points) on 4 vCPUs (AMD EPYC), summing to 62 s.", "Together these used 36 vCPU-minutes."]}}